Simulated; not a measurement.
{"material": "Rh₂P on Ge(001)", "family": "metallic compounds on silicon and germanium", "design": {"semiconductor": "Ge", "face": "(001)", "contact": "Rh2P"}, "name": "Rh₂P on Ge(001)", "semiconductor": "Ge", "semiconductor_face": "(001)", "contact": "Rh2P", "contact_structure": "relaxed from COD 1539071", "contact_space_group": "Fm-3m", "spin": "none, so any magnetic order is left out", "terminating_element": null, "segregated_element": null, "method": "Periodic cells of alternating semiconductor and contact, each with two interfaces and its own orientation of the contact, which takes the strain. The learned potential PET-MAD chose each cell's endings and arrangement. Our DFT code then relaxed all but the semiconductor's middle in r²SCAN (PAW, 480 eV). A barrier joins r²SCAN's Fermi level to the bulk's HSE06 band edges through the electrostatic potential in that middle, with spin–orbit coupling in the valence edge. It and the interface energy are means of the cell's two interfaces. The interface energy is against the bulk semiconductor and the strained contact, whose strain energy is the learned potential's, at the chemical potentials given, which are in the middle of any range that is left free, and against the pure element for any added atoms. That with no reservoir has each cell at the potentials that favour it least, of those that the two crystals allow. A relaxation has settled once its forces are under 0.12 eV/Å and the next step promises under 0.03 eV, or once they are under 0.35 eV/Å and two steps have gained under 0.03 eV.", "check_against_measurements": {"summary": "This method failed its comparison with measurements on such contacts. Against published barriers of 12 compound contacts on Si and Ge, half of them sputtered nitrides and most with one reading, it was 0.30 eV off (root mean square). The difference between two contacts was 0.36 eV off, which is worse than the 0.26 eV of predicting none, and had the right sign in only 7 of 18 pairs that differ by 0.2 eV or more. Three of the nitrides, including the worst miss, had an amorphous layer at the interface, which the calculation lacks, but it fails without them too. SiGe and interface energies are unchecked. So these values are this method's, and aren't known to be a real contact's.", "properties": {}}, "known_limit": "In the comparison with measurements, six of the seven contacts on Ge whose electron barriers were calculated under 0.35 eV measure 0.49 to 0.60 eV. So a low calculated electron barrier on Ge, or a high one for holes, is probably not a real contact's.", "notes": ["every interface is clean and at 0 K; the search lets the outer 3 to 4 Å of each crystal mix, which for a reactive metal can take up most or all of the contact, as that may be only 11 Å thick", "the search is short and can miss the lowest arrangement, and the barriers have no image lowering or band bending", "the k-mesh is shifted to leave out the zone's centre, so states at a band's very edge aren't sampled; a negative barrier means that the Fermi level lies in the band, and its size is rough", "VASP supplied the band edges' small steps from the k-mesh to the true extrema, and the spin–orbit shift"], "caution": "Some of these results are doubtful; see the notes after them.", "electron_barrier_eV": 0.53, "hole_barrier_eV": 0.12, "hse06_band_gap_eV": 0.65, "interface_energy_J_per_m2": 0.78, "interface_energy_with_no_reservoir_J_per_m2": 1.3, "values_are": "means over the cells", "cells_without_a_result": 0, "barrier_standard_error_eV": 0.12, "barrier_standard_error_is": "from these cells' scatter", "chemical_potentials_against_the_elements_eV": {"Ge": 0.0, "Rh": -0.63, "P": -1.27}, "cells": [{"contact_face": "(100)", "contact_strains_percent": [3.1, 3.1], "area_angstrom2": 64.4, "formula": "Ge60P20Rh48", "electron_barrier_eV": 0.3, "hole_barrier_eV": 0.35, "interface_energy_J_per_m2": 0.6, "k_mesh": [4, 4, 1], "largest_force_eV_per_angstrom": 0.048, "relaxation_settled": true, "thickest_mixed_layer_angstrom": 0.0, "contact_atoms": 68, "contact_atoms_over_3.6_angstrom_from_the_semiconductors": 52, "structure_from_the_learned_potential": {"lattice_angstrom": [[8.027, 0.0, 0.0], [0.0, 8.027, 0.0], [1.996, 2.002, 36.308]], "species": ["Rh", "Rh", "Rh", "Rh", "Rh", "Rh", "Rh", "Rh", "P", "P", "P", "P", "Rh", "Rh", "Rh", "Rh", "Rh", "Rh", "Rh", "Rh", "Ge", "Ge", "Ge", "Ge", "Ge", "Ge", "Ge", "Ge", "Ge", "Ge", "Ge", "Ge", "Ge", "Ge", "Ge", "Ge", "Ge", "Ge", "Ge", "Ge", "Ge", "Ge", "Ge", "Ge", "Ge", "Ge", "Ge", "Ge", "Ge", "Ge", "Ge", "Ge", "Ge", "Ge", "Ge", "Ge", "Ge", "Ge", "Ge", "Ge", "Ge", "Ge", "Ge", "Ge", "Ge", "Ge", "Ge", "Ge", "Ge", "Ge", "Ge", "Ge", "Ge", "Ge", "Ge", "Ge", "Ge", "Ge", "Ge", "Ge", "Rh", "Rh", "Rh", "Rh", "Rh", "Rh", "Rh", "Rh", "P", "P", "P", "P", "Rh", "Rh", "Rh", "Rh", "Rh", "Rh", "Rh", "Rh", "P", "P", "P", "P", "Rh", "Rh", "Rh", "Rh", "Rh", "Rh", "Rh", "Rh", "P", "P", "P", "P", "Rh", "Rh", "Rh", "Rh", "Rh", "Rh", "Rh", "Rh", "P", "P", "P", "P"], "cartesian_positions_angstrom": [[4.016, 2.004, -14.091], [8.029, 2.004, -14.091], [4.016, 6.017, -14.091], [8.029, 6.017, -14.091], [2.01, 8.023, -14.056], [2.01, 4.01, -14.056], [6.023, 4.01, -14.056], [6.023, 8.023, -14.056], [4.016, 4.014, -12.694], [4.016, 8.027, -12.694], [8.03, 8.027, -12.694], [8.03, 4.014, -12.694], [4.016, 2.007, -11.377], [8.029, 2.007, -11.377], [4.016, 6.02, -11.377], [8.029, 6.021, -11.377], [2.009, 4.015, -11.34], [6.023, 4.015, -11.34], [2.01, 8.028, -11.34], [6.023, 8.028, -11.34], [2.009, 2.009, -9.968], [6.022, 2.009, -9.968], [2.009, 6.022, -9.968], [6.022, 6.022, -9.968], [2.013, 4.015, -8.515], [6.025, 4.015, -8.515], [2.012, 8.029, -8.515], [6.026, 8.029, -8.515], [4.019, 4.018, -7.117], [8.032, 8.03, -7.117], [8.032, 4.018, -7.117], [4.02, 8.031, -7.117], [4.013, 6.024, -5.684], [4.013, 2.01, -5.685], [0.0, 6.024, -5.684], [0.0, 2.011, -5.685], [6.02, 2.007, -4.257], [6.02, 6.02, -4.257], [2.007, 2.007, -4.257], [2.007, 6.02, -4.257], [6.02, 4.013, -2.838], [6.02, 8.027, -2.838], [2.007, 4.013, -2.838], [2.007, 8.027, -2.838], [0.0, 0.0, -1.419], [0.0, 4.013, -1.419], [4.013, 0.0, -1.419], [4.013, 4.013, -1.419], [0.0, 2.007, 0.0], [0.0, 6.02, 0.0], [4.013, 2.007, 0.0], [4.013, 6.02, 0.0], [2.007, 6.02, 1.419], [2.007, 2.007, 1.419], [6.02, 6.02, 1.419], [6.02, 2.007, 1.419], [2.007, 8.027, 2.838], [2.007, 4.013, 2.838], [6.02, 8.027, 2.838], [6.02, 4.013, 2.838], [4.013, 4.013, 4.257], [4.013, 0.0, 4.257], [8.027, 4.013, 4.257], [8.027, 0.0, 4.257], [4.01, 6.019, 5.685], [4.01, 2.006, 5.685], [8.023, 6.019, 5.685], [8.023, 2.006, 5.685], [6.016, 6.013, 7.113], [2.002, 6.013, 7.113], [2.002, 1.999, 7.114], [6.016, 1.999, 7.114], [2.001, 8.018, 8.513], [6.014, 8.018, 8.513], [6.014, 4.005, 8.513], [2.001, 4.005, 8.513], [4.003, 8.025, 9.967], [8.016, 8.025, 9.967], [4.003, 4.011, 9.967], [8.016, 4.011, 9.967], [6.008, 8.022, 11.337], [1.995, 8.022, 11.337], [1.995, 4.008, 11.337], [6.008, 4.008, 11.337], [8.014, 2.003, 11.377], [4.001, 2.003, 11.377], [4.001, 6.017, 11.377], [8.014, 6.017, 11.377], [1.996, 2.003, 12.692], [6.009, 2.003, 12.692], [6.009, 6.016, 12.692], [1.996, 6.016, 12.692], [1.996, 4.006, 14.054], [6.009, 8.02, 14.054], [1.996, 8.02, 14.054], [6.009, 4.006, 14.054], [4.002, 2.0, 14.091], [8.015, 2.0, 14.091], [4.002, 6.014, 14.091], [8.015, 6.014, 14.091], [4.003, 4.008, 15.428], [4.003, 8.022, 15.428], [8.016, 4.008, 15.428], [8.016, 8.022, 15.428], [6.009, 4.007, 16.778], [6.009, 8.02, 16.778], [1.996, 4.007, 16.778], [1.996, 8.02, 16.778], [4.003, 6.013, 16.804], [4.003, 2.0, 16.804], [8.016, 6.013, 16.804], [8.016, 2.0, 16.804], [1.997, 2.002, 18.152], [1.997, 6.015, 18.152], [6.01, 2.002, 18.152], [6.01, 6.015, 18.152], [4.003, 2.001, 19.528], [4.003, 6.014, 19.528], [8.017, 2.001, 19.528], [8.017, 6.014, 19.528], [1.998, 4.006, 19.503], [1.998, 8.02, 19.503], [6.011, 4.006, 19.503], [6.011, 8.02, 19.503], [8.018, 8.021, 20.876], [8.018, 4.008, 20.876], [4.005, 8.021, 20.876], [4.005, 4.008, 20.876]]}, "structure_relaxed_in_r2scan": {"lattice_angstrom": [[8.027, 0.0, 0.0], [0.0, 8.027, 0.0], [1.997, 2.006, 36.253]], "species": ["Rh", "Rh", "Rh", "Rh", "Rh", "Rh", "Rh", "Rh", "P", "P", "P", "P", "Rh", "Rh", "Rh", "Rh", "Rh", "Rh", "Rh", "Rh", "Ge", "Ge", "Ge", "Ge", "Ge", "Ge", "Ge", "Ge", "Ge", "Ge", "Ge", "Ge", "Ge", "Ge", "Ge", "Ge", "Ge", "Ge", "Ge", "Ge", "Ge", "Ge", "Ge", "Ge", "Ge", "Ge", "Ge", "Ge", "Ge", "Ge", "Ge", "Ge", "Ge", "Ge", "Ge", "Ge", "Ge", "Ge", "Ge", "Ge", "Ge", "Ge", "Ge", "Ge", "Ge", "Ge", "Ge", "Ge", "Ge", "Ge", "Ge", "Ge", "Ge", "Ge", "Ge", "Ge", "Ge", "Ge", "Ge", "Ge", "Rh", "Rh", "Rh", "Rh", "Rh", "Rh", "Rh", "Rh", "P", "P", "P", "P", "Rh", "Rh", "Rh", "Rh", "Rh", "Rh", "Rh", "Rh", "P", "P", "P", "P", "Rh", "Rh", "Rh", "Rh", "Rh", "Rh", "Rh", "Rh", "P", "P", "P", "P", "Rh", "Rh", "Rh", "Rh", "Rh", "Rh", "Rh", "Rh", "P", "P", "P", "P"], "cartesian_positions_angstrom": [[4.014, 2.002, -14.086], [8.028, 2.003, -14.086], [4.014, 6.016, -14.086], [8.028, 6.016, -14.086], [2.008, 8.023, -14.021], [2.008, 4.009, -14.021], [6.021, 4.009, -14.021], [6.021, 8.023, -14.021], [4.015, 4.011, -12.678], [4.015, 8.024, -12.678], [8.028, 8.024, -12.678], [8.028, 4.011, -12.678], [4.016, 2.005, -11.377], [8.029, 2.005, -11.377], [4.016, 6.018, -11.377], [8.029, 6.018, -11.377], [2.009, 4.012, -11.326], [6.022, 4.012, -11.326], [2.009, 8.025, -11.326], [6.022, 8.025, -11.326], [2.009, 2.005, -9.968], [6.022, 2.005, -9.968], [2.009, 6.018, -9.968], [6.022, 6.018, -9.968], [2.009, 4.012, -8.532], [6.022, 4.012, -8.532], [2.009, 8.025, -8.532], [6.022, 8.025, -8.532], [4.015, 4.013, -7.124], [8.029, 8.027, -7.124], [8.029, 4.013, -7.124], [4.015, 8.027, -7.124], [4.013, 6.02, -5.695], [4.013, 2.007, -5.695], [0.0, 6.02, -5.695], [0.0, 2.007, -5.695], [6.02, 2.007, -4.257], [6.02, 6.02, -4.257], [2.007, 2.007, -4.257], [2.007, 6.02, -4.257], [6.02, 4.013, -2.838], [6.02, 8.027, -2.838], [2.007, 4.013, -2.838], [2.007, 8.027, -2.838], [0.0, 0.0, -1.419], [0.0, 4.013, -1.419], [4.013, 0.0, -1.419], [4.013, 4.013, -1.419], [0.0, 2.007, 0.0], [0.0, 6.02, 0.0], [4.013, 2.007, 0.0], [4.013, 6.02, 0.0], [2.007, 6.02, 1.419], [2.007, 2.007, 1.419], [6.02, 6.02, 1.419], [6.02, 2.007, 1.419], [2.007, 8.027, 2.838], [2.007, 4.013, 2.838], [6.02, 8.027, 2.838], [6.02, 4.013, 2.838], [4.013, 4.013, 4.257], [4.013, 0.0, 4.257], [8.027, 4.013, 4.257], [8.027, 0.0, 4.257], [4.01, 6.02, 5.696], [4.01, 2.006, 5.696], [8.023, 6.02, 5.696], [8.023, 2.006, 5.696], [6.016, 6.018, 7.127], [2.003, 6.018, 7.127], [2.003, 2.004, 7.127], [6.016, 2.004, 7.127], [2.001, 8.024, 8.536], [6.014, 8.024, 8.536], [6.014, 4.011, 8.536], [2.001, 4.011, 8.536], [4.006, 8.024, 9.974], [8.02, 8.024, 9.974], [4.006, 4.01, 9.974], [8.02, 4.01, 9.974], [6.012, 8.024, 11.334], [1.999, 8.024, 11.334], [1.999, 4.01, 11.334], [6.012, 4.01, 11.334], [8.018, 2.004, 11.385], [4.005, 2.004, 11.385], [4.005, 6.017, 11.385], [8.018, 6.017, 11.385], [1.998, 2.003, 12.685], [6.011, 2.003, 12.685], [6.011, 6.016, 12.685], [1.998, 6.016, 12.685], [1.997, 4.008, 14.029], [6.01, 8.022, 14.029], [1.997, 8.022, 14.029], [6.01, 4.008, 14.029], [4.004, 2.002, 14.096], [8.017, 2.002, 14.096], [4.004, 6.015, 14.096], [8.017, 6.015, 14.096], [4.003, 4.009, 15.428], [4.003, 8.022, 15.428], [8.016, 4.009, 15.428], [8.016, 8.022, 15.428], [6.009, 4.009, 16.755], [6.009, 8.023, 16.755], [1.996, 4.009, 16.755], [1.996, 8.023, 16.755], [4.002, 6.016, 16.796], [4.002, 2.002, 16.796], [8.016, 6.016, 16.796], [8.016, 2.002, 16.796], [1.996, 2.002, 18.132], [1.996, 6.016, 18.132], [6.009, 2.002, 18.132], [6.009, 6.016, 18.132], [4.003, 2.002, 19.509], [4.003, 6.016, 19.509], [8.017, 2.002, 19.509], [8.017, 6.016, 19.509], [1.997, 4.009, 19.469], [1.997, 8.022, 19.469], [6.01, 4.009, 19.469], [6.01, 8.022, 19.469], [8.018, 8.022, 20.836], [8.018, 4.009, 20.836], [4.004, 8.022, 20.836], [4.004, 4.009, 20.836]]}}, {"contact_face": "(110)", "contact_strains_percent": [3.1, -2.8], "area_angstrom2": 64.4, "formula": "Ge68P20Rh43", "electron_barrier_eV": 0.7, "hole_barrier_eV": -0.05, "interface_energy_J_per_m2": 0.92, "rough_electron_barriers_at_the_semiconductors_upper_and_lower_faces_from_the_field_in_its_middle_eV": [0.62, 0.79], "k_mesh": [6, 2, 1], "largest_force_eV_per_angstrom": 0.03, "relaxation_settled": true, "thickest_mixed_layer_angstrom": 0.9, "contact_atoms": 63, "contact_atoms_over_3.6_angstrom_from_the_semiconductors": 31, "structure_from_the_learned_potential": {"lattice_angstrom": [[4.013, 4.013, 0.0], [-8.027, 8.027, 0.0], [3.271, 0.016, 37.952]], "species": ["P", "P", "P", "Rh", "Rh", "Rh", "Rh", "Rh", "Rh", "P", "P", "Ge", "Rh", "Rh", "Rh", "Rh", "Rh", "Rh", "Ge", "Ge", "Ge", "Ge", "Ge", "Ge", "Ge", "Ge", "Ge", "Ge", "Ge", "Ge", "Ge", "Ge", "Ge", "Ge", "Ge", "Ge", "Ge", "Ge", "Ge", "Ge", "Ge", "Ge", "Ge", "Ge", "Ge", "Ge", "Ge", "Ge", "Ge", "Ge", "Ge", "Ge", "Ge", "Ge", "Ge", "Ge", "Ge", "Ge", "Ge", "Ge", "Ge", "Ge", "Ge", "Ge", "Ge", "Ge", "Ge", "Ge", "Ge", "Ge", "Ge", "Ge", "Ge", "Ge", "Ge", "Ge", "Ge", "Ge", "Ge", "Ge", "Ge", "Ge", "Rh", "Ge", "Ge", "Ge", "Rh", "Rh", "Rh", "Rh", "Rh", "Rh", "P", "P", "P", "Rh", "P", "Rh", "Rh", "Rh", "Rh", "Rh", "P", "P", "P", "P", "P", "Rh", "Rh", "Rh", "Rh", "Rh", "Rh", "P", "P", "P", "Rh", "Rh", "Rh", "Rh", "Rh", "Rh", "P", "P", "P", "Rh", "Rh", "Rh", "Rh", "Rh", "Rh"], "cartesian_positions_angstrom": [[-5.283, 9.414, -13.755], [-2.73, 6.648, -13.762], [0.005, 4.023, -13.704], [-2.316, 4.301, -13.72], [2.326, 3.739, -13.721], [-5.048, 7.093, -13.686], [-2.961, 8.962, -13.684], [0.417, 1.652, -13.642], [-0.408, 6.393, -13.649], [-3.337, 3.423, -11.876], [3.344, 4.619, -11.875], [-1.999, 10.041, -11.706], [-4.557, 10.28, -11.703], [-3.456, 5.788, -11.706], [0.956, 5.085, -11.564], [-0.949, 2.954, -11.556], [-6.527, 8.321, -11.066], [-1.492, 7.746, -11.066], [-4.01, 8.032, -10.896], [1.396, 2.721, -10.386], [-1.388, 5.318, -10.383], [2.008, 6.024, -9.501], [-1.906, 8.697, -8.746], [-6.115, 7.373, -8.747], [-2.014, 4.131, -8.323], [2.021, 3.907, -8.324], [-4.009, 8.028, -7.365], [-7.926, 7.901, -7.091], [-0.096, 8.161, -7.093], [0.003, 4.016, -6.963], [0.015, 1.934, -5.671], [-0.012, 6.1, -5.672], [-3.994, 6.138, -5.705], [-4.03, 9.922, -5.706], [-2.007, 10.033, -4.257], [2.007, 2.007, -4.257], [2.007, 6.02, -4.257], [-2.007, 6.02, -4.257], [-6.02, 8.027, -2.838], [2.007, 4.013, -2.838], [-2.007, 4.013, -2.838], [-2.007, 8.027, -2.838], [0.0, 8.027, -1.419], [-4.013, 8.027, -1.419], [4.013, 4.013, -1.419], [0.0, 4.013, -1.419], [-4.013, 6.02, 0.0], [-4.013, 10.033, 0.0], [0.0, 2.007, 0.0], [0.0, 6.02, 0.0], [2.007, 6.02, 1.419], [-2.007, 6.02, 1.419], [-2.007, 10.033, 1.419], [2.007, 2.007, 1.419], [-2.007, 4.013, 2.838], [-2.007, 8.027, 2.838], [-6.02, 8.027, 2.838], [2.007, 4.013, 2.838], [4.013, 4.013, 4.257], [0.0, 4.013, 4.257], [0.0, 8.027, 4.257], [-4.013, 8.027, 4.257], [-0.002, 2.019, 5.689], [-0.051, 6.017, 5.692], [-3.969, 6.013, 5.694], [-4.019, 10.029, 5.665], [-1.992, 9.988, 7.047], [-2.051, 2.071, 7.073], [2.019, 2.028, 7.111], [-2.008, 5.974, 7.223], [-6.013, 7.963, 8.438], [1.988, 4.11, 8.484], [-1.961, 8.058, 8.574], [-2.073, 3.929, 8.702], [0.024, 0.133, 9.852], [-4.021, 8.024, 9.872], [0.043, 3.892, 9.98], [-0.108, 7.975, 10.243], [-4.522, 10.091, 11.031], [1.04, 1.795, 11.48], [-3.714, 6.192, 11.509], [-1.122, 5.972, 11.714], [0.195, 3.995, 12.392], [-3.378, 10.69, 13.105], [2.015, 5.452, 13.136], [-0.598, 8.11, 13.262], [-4.822, 6.583, 13.77], [0.537, 1.169, 13.824], [-2.386, 3.655, 14.316], [-0.48, 5.796, 14.336], [2.477, 3.25, 14.359], [-2.815, 8.605, 14.378], [-5.262, 8.803, 14.456], [-2.734, 6.145, 14.618], [0.023, 3.376, 14.603], [-6.405, 7.706, 16.214], [0.648, 6.756, 16.328], [-3.78, 5.094, 16.341], [-1.001, 2.314, 16.341], [-4.423, 9.719, 16.38], [0.939, 4.423, 16.394], [-1.7, 7.061, 16.437], [3.283, 4.008, 16.416], [-2.103, 9.39, 16.446], [-2.733, 6.049, 18.372], [-5.423, 8.72, 18.342], [-0.062, 3.366, 18.36], [-2.407, 3.701, 18.294], [-5.102, 6.4, 18.331], [0.294, 0.991, 18.325], [2.268, 3.036, 18.344], [-0.384, 5.706, 18.367], [-3.083, 8.388, 18.357], [-2.081, 9.39, 20.316], [3.282, 4.031, 20.319], [0.6, 6.71, 20.293], [-1.744, 7.04, 20.324], [-4.425, 9.723, 20.305], [0.938, 4.353, 20.333], [-1.068, 2.356, 20.277], [-3.749, 5.046, 20.295], [-6.416, 7.719, 20.333], [-5.41, 8.736, 22.272], [-0.078, 3.352, 22.266], [-2.741, 6.042, 22.292], [-5.066, 6.382, 22.292], [0.237, 1.044, 22.288], [-2.413, 3.684, 22.245], [-0.415, 5.694, 22.289], [-3.077, 8.401, 22.268], [2.299, 3.015, 22.299]]}, "structure_relaxed_in_r2scan": {"lattice_angstrom": [[4.013, 4.013, 0.0], [-8.027, 8.027, 0.0], [3.295, 0.004, 37.802]], "species": ["P", "P", "P", "Rh", "Rh", "Rh", "Rh", "Rh", "Rh", "P", "P", "Ge", "Rh", "Rh", "Rh", "Rh", "Rh", "Rh", "Ge", "Ge", "Ge", "Ge", "Ge", "Ge", "Ge", "Ge", "Ge", "Ge", "Ge", "Ge", "Ge", "Ge", "Ge", "Ge", "Ge", "Ge", "Ge", "Ge", "Ge", "Ge", "Ge", "Ge", "Ge", "Ge", "Ge", "Ge", "Ge", "Ge", "Ge", "Ge", "Ge", "Ge", "Ge", "Ge", "Ge", "Ge", "Ge", "Ge", "Ge", "Ge", "Ge", "Ge", "Ge", "Ge", "Ge", "Ge", "Ge", "Ge", "Ge", "Ge", "Ge", "Ge", "Ge", "Ge", "Ge", "Ge", "Ge", "Ge", "Ge", "Ge", "Ge", "Ge", "Rh", "Ge", "Ge", "Ge", "Rh", "Rh", "Rh", "Rh", "Rh", "Rh", "P", "P", "P", "Rh", "P", "Rh", "Rh", "Rh", "Rh", "Rh", "P", "P", "P", "P", "P", "Rh", "Rh", "Rh", "Rh", "Rh", "Rh", "P", "P", "P", "Rh", "Rh", "Rh", "Rh", "Rh", "Rh", "P", "P", "P", "Rh", "Rh", "Rh", "Rh", "Rh", "Rh"], "cartesian_positions_angstrom": [[-5.283, 9.412, -13.722], [-2.744, 6.639, -13.716], [-0.0, 4.024, -13.736], [-2.3, 4.287, -13.654], [2.3, 3.752, -13.67], [-5.066, 7.11, -13.594], [-2.957, 8.936, -13.59], [0.443, 1.663, -13.578], [-0.444, 6.382, -13.585], [-3.338, 3.414, -11.871], [3.336, 4.619, -11.879], [-2.003, 10.031, -11.651], [-4.544, 10.308, -11.65], [-3.483, 5.753, -11.637], [0.899, 5.132, -11.474], [-0.903, 2.899, -11.464], [-6.51, 8.356, -11.1], [-1.51, 7.693, -11.089], [-4.012, 8.032, -10.909], [1.399, 2.757, -10.366], [-1.405, 5.269, -10.356], [2.002, 6.019, -9.448], [-1.908, 8.685, -8.737], [-6.114, 7.368, -8.741], [-2.02, 4.117, -8.275], [2.02, 3.903, -8.282], [-4.013, 8.027, -7.365], [-7.911, 7.901, -7.071], [-0.114, 8.154, -7.064], [0.002, 4.012, -6.927], [0.009, 1.926, -5.658], [-0.009, 6.098, -5.658], [-3.999, 6.139, -5.692], [-4.028, 9.917, -5.694], [-2.007, 10.033, -4.257], [2.007, 2.007, -4.257], [2.007, 6.02, -4.257], [-2.007, 6.02, -4.257], [-6.02, 8.027, -2.838], [2.007, 4.013, -2.838], [-2.007, 4.013, -2.838], [-2.007, 8.027, -2.838], [0.0, 8.027, -1.419], [-4.013, 8.027, -1.419], [4.013, 4.013, -1.419], [0.0, 4.013, -1.419], [-4.013, 6.02, 0.0], [-4.013, 10.033, 0.0], [0.0, 2.007, 0.0], [0.0, 6.02, 0.0], [2.007, 6.02, 1.419], [-2.007, 6.02, 1.419], [-2.007, 10.033, 1.419], [2.007, 2.007, 1.419], [-2.007, 4.013, 2.838], [-2.007, 8.027, 2.838], [-6.02, 8.027, 2.838], [2.007, 4.013, 2.838], [4.013, 4.013, 4.257], [0.0, 4.013, 4.257], [0.0, 8.027, 4.257], [-4.013, 8.027, 4.257], [0.0, 2.022, 5.688], [-0.051, 6.016, 5.682], [-3.968, 6.014, 5.69], [-4.014, 10.029, 5.655], [-1.992, 10.0, 7.032], [-2.056, 2.058, 7.054], [2.029, 2.021, 7.093], [-2.004, 5.984, 7.21], [-6.025, 7.979, 8.423], [2.009, 4.097, 8.461], [-1.962, 8.07, 8.545], [-2.069, 3.921, 8.677], [0.028, 0.149, 9.853], [-4.027, 8.043, 9.828], [0.059, 3.789, 9.922], [-0.098, 8.022, 10.206], [-4.54, 10.095, 11.009], [1.026, 1.804, 11.53], [-3.685, 6.23, 11.461], [-1.106, 6.034, 11.626], [0.266, 4.106, 12.302], [-3.427, 10.655, 13.106], [2.102, 5.468, 13.063], [-0.568, 8.136, 13.196], [-4.818, 6.554, 13.73], [0.477, 1.012, 13.878], [-2.365, 3.605, 14.214], [-0.503, 5.818, 14.203], [2.346, 3.145, 14.284], [-2.804, 8.583, 14.323], [-5.258, 8.77, 14.436], [-2.716, 6.158, 14.577], [-0.002, 3.401, 14.51], [-6.404, 7.639, 16.111], [0.661, 6.735, 16.284], [-3.797, 5.069, 16.203], [-0.971, 2.278, 16.221], [-4.418, 9.706, 16.31], [0.928, 4.435, 16.286], [-1.673, 7.04, 16.365], [3.28, 3.991, 16.333], [-2.098, 9.358, 16.423], [-2.711, 6.031, 18.31], [-5.404, 8.708, 18.294], [-0.056, 3.347, 18.271], [-2.392, 3.705, 18.164], [-5.073, 6.398, 18.236], [0.329, 0.964, 18.22], [2.257, 3.04, 18.244], [-0.364, 5.684, 18.297], [-3.066, 8.367, 18.275], [-2.049, 9.375, 20.233], [3.298, 4.026, 20.217], [0.616, 6.695, 20.212], [-1.716, 7.034, 20.242], [-4.397, 9.727, 20.197], [0.96, 4.35, 20.265], [-1.069, 2.348, 20.153], [-3.733, 5.022, 20.201], [-6.397, 7.692, 20.263], [-5.39, 8.707, 22.16], [-0.064, 3.352, 22.156], [-2.72, 6.025, 22.188], [-5.024, 6.356, 22.231], [0.238, 1.061, 22.182], [-2.39, 3.673, 22.158], [-0.411, 5.687, 22.23], [-3.068, 8.383, 22.174], [2.321, 2.973, 22.204]]}}, {"contact_face": "(100)", "contact_strains_percent": [3.1, 3.1], "area_angstrom2": 80.5, "formula": "Ge82P25Rh61", "electron_barrier_eV": 0.58, "hole_barrier_eV": 0.07, "interface_energy_J_per_m2": 0.82, "rough_electron_barriers_at_the_semiconductors_upper_and_lower_faces_from_the_field_in_its_middle_eV": [0.53, 0.63], "depth_of_the_deepest_atom_whose_bonding_differs_from_the_bulks_angstrom": 4.3, "k_mesh": [4, 4, 1], "largest_force_eV_per_angstrom": 0.087, "relaxation_settled": true, "thickest_mixed_layer_angstrom": 1.7, "contact_atoms": 86, "contact_atoms_over_3.6_angstrom_from_the_semiconductors": 60, "structure_from_the_learned_potential": {"lattice_angstrom": [[4.013, 8.027, 0.0], [-8.027, 4.013, 0.0], [-4.754, -1.462, 38.558]], "species": ["Rh", "Rh", "Rh", "Rh", "Rh", "Rh", "Rh", "Rh", "Rh", "Rh", "P", "P", "P", "P", "P", "Rh", "Rh", "Rh", "Rh", "Rh", "Rh", "Rh", "Rh", "Rh", "Rh", "Ge", "Ge", "Ge", "Ge", "Ge", "Ge", "Ge", "Ge", "Rh", "Ge", "Ge", "Ge", "Ge", "Ge", "Ge", "Ge", "Ge", "Ge", "Ge", "Ge", "Ge", "Ge", "Ge", "Ge", "Ge", "Ge", "Ge", "Ge", "Ge", "Ge", "Ge", "Ge", "Ge", "Ge", "Ge", "Ge", "Ge", "Ge", "Ge", "Ge", "Ge", "Ge", "Ge", "Ge", "Ge", "Ge", "Ge", "Ge", "Ge", "Ge", "Ge", "Ge", "Ge", "Ge", "Ge", "Ge", "Ge", "Ge", "Ge", "Ge", "Ge", "Ge", "Ge", "Ge", "Ge", "Ge", "Ge", "Ge", "Ge", "Ge", "Ge", "Ge", "Ge", "Ge", "Ge", "Ge", "Ge", "Ge", "Ge", "Ge", "Ge", "Ge", "Ge", "Rh", "Rh", "Rh", "Rh", "Rh", "Rh", "Rh", "Rh", "Rh", "Rh", "P", "P", "P", "P", "P", "Rh", "Rh", "Rh", "Rh", "Rh", "Rh", "Rh", "Rh", "Rh", "Rh", "P", "P", "P", "P", "P", "Rh", "Rh", "Rh", "Rh", "Rh", "Rh", "Rh", "Rh", "Rh", "Rh", "P", "P", "P", "P", "P", "Rh", "Rh", "Rh", "Rh", "Rh", "Rh", "Rh", "Rh", "Rh", "Rh", "P", "P", "P", "P", "P"], "cartesian_positions_angstrom": [[-4.415, 3.39, -14.047], [2.009, 8.207, -14.014], [-4.013, 6.192, -13.951], [-7.21, 3.798, -13.956], [-0.8, 8.602, -13.971], [-6.815, 6.593, -13.942], [-1.61, 2.977, -13.989], [-1.204, 5.791, -13.916], [-3.604, 9.009, -13.874], [1.613, 5.396, -13.881], [-0.002, 4.168, -12.65], [-4.805, 10.647, -12.629], [-2.406, 7.393, -12.603], [-3.227, 1.789, -12.662], [-5.614, 5.002, -12.611], [-4.391, 3.394, -11.373], [-3.98, 6.198, -11.235], [1.968, 8.208, -11.322], [-7.231, 3.77, -11.209], [-0.867, 8.656, -11.225], [-6.842, 6.627, -11.182], [-1.614, 3.044, -11.235], [-1.187, 5.824, -11.109], [-3.585, 9.021, -11.042], [1.612, 5.393, -11.057], [-2.932, 4.496, -9.8], [-0.462, 1.381, -9.887], [-1.784, 10.441, -9.704], [-5.171, 7.624, -9.704], [0.395, 7.177, -9.784], [-0.049, 4.169, -9.468], [-4.779, 10.522, -9.493], [-2.261, 7.515, -9.252], [-3.934, 5.967, -8.196], [-5.052, 3.827, -7.564], [2.624, 8.3, -7.897], [0.152, 7.979, -7.279], [-4.968, 8.088, -7.122], [0.536, 4.046, -7.0], [-7.386, 3.989, -6.655], [-0.081, 10.116, -5.867], [-4.05, 6.01, -5.762], [-4.02, 9.911, -5.636], [0.026, 2.082, -5.606], [0.021, 6.064, -5.706], [2.007, 6.02, -4.257], [-2.007, 2.007, -4.257], [-2.007, 6.02, -4.257], [-2.007, 10.033, -4.257], [-6.02, 6.02, -4.257], [2.007, 8.027, -2.838], [-2.007, 4.013, -2.838], [-2.007, 8.027, -2.838], [-6.02, 4.013, -2.838], [-6.02, 8.027, -2.838], [-4.013, 8.027, -1.419], [0.0, 0.0, -1.419], [0.0, 4.013, -1.419], [0.0, 8.027, -1.419], [-4.013, 4.013, -1.419], [-4.013, 10.033, 0.0], [0.0, 2.007, 0.0], [0.0, 6.02, 0.0], [0.0, 10.033, 0.0], [-4.013, 6.02, 0.0], [-2.007, 6.02, 1.419], [-2.007, 10.033, 1.419], [-6.02, 6.02, 1.419], [2.007, 6.02, 1.419], [-2.007, 2.007, 1.419], [-2.007, 8.027, 2.838], [-6.02, 4.013, 2.838], [-6.02, 8.027, 2.838], [2.007, 8.027, 2.838], [-2.007, 4.013, 2.838], [0.0, 4.013, 4.257], [0.0, 8.027, 4.257], [-4.013, 4.013, 4.257], [-4.013, 8.027, 4.257], [0.0, 0.0, 4.257], [-0.071, 6.018, 5.66], [0.103, 10.039, 5.678], [-4.012, 5.998, 5.693], [-4.034, 10.048, 5.677], [-0.031, 2.005, 5.716], [-1.935, 10.069, 6.982], [-6.032, 5.994, 7.092], [1.914, 6.049, 7.06], [-2.028, 5.951, 7.167], [-1.981, 2.002, 7.285], [-2.009, 8.078, 8.384], [1.988, 4.023, 8.434], [-6.023, 3.98, 8.505], [1.946, 7.932, 8.678], [-1.963, 4.031, 8.797], [-4.012, 8.697, 9.61], [-3.982, 11.21, 9.781], [-0.186, 8.154, 9.96], [-4.122, 4.175, 10.082], [0.225, 3.87, 10.113], [-0.444, 10.156, 11.451], [0.796, 2.013, 11.854], [-3.929, 8.294, 11.999], [-3.631, 11.281, 12.21], [1.096, 4.898, 12.249], [-0.926, 7.571, 12.238], [-4.222, 5.407, 12.254], [-1.941, 2.387, 12.351], [-2.213, 9.592, 13.283], [-5.569, 7.125, 13.495], [2.932, 5.882, 13.612], [-2.744, 6.78, 13.639], [-5.954, 4.358, 13.672], [0.465, 9.157, 13.7], [-0.749, 0.736, 13.724], [-0.295, 3.505, 13.787], [-3.099, 3.954, 13.82], [0.111, 6.294, 13.882], [-4.728, 2.746, 15.064], [-3.962, 8.34, 15.078], [1.686, 7.565, 15.099], [0.861, 1.899, 15.118], [-1.527, 5.126, 15.162], [-2.339, 9.547, 16.292], [-5.558, 7.139, 16.364], [-2.743, 6.734, 16.406], [2.869, 5.946, 16.391], [-5.948, 4.32, 16.428], [0.47, 9.148, 16.441], [-0.736, 0.721, 16.457], [-0.341, 3.529, 16.504], [-3.151, 3.923, 16.512], [0.066, 6.343, 16.528], [1.268, 4.736, 17.815], [-1.139, 7.952, 17.788], [-3.544, 11.148, 17.764], [-1.944, 2.324, 17.844], [-4.352, 5.539, 17.799], [0.064, 6.339, 19.204], [-2.342, 9.552, 19.087], [-0.738, 0.712, 19.168], [-3.144, 3.936, 19.21], [-5.556, 7.138, 19.122], [-0.335, 3.526, 19.212], [-2.746, 6.744, 19.132], [2.878, 5.935, 19.117], [0.461, 9.15, 19.168], [-5.957, 4.33, 19.16], [1.672, 7.544, 20.518], [-4.747, 2.732, 20.521], [0.865, 1.919, 20.528], [-1.54, 5.139, 20.544], [-3.949, 8.345, 20.477], [0.471, 9.151, 21.89], [-5.953, 4.329, 21.895], [-0.34, 3.528, 21.933], [-2.748, 6.742, 21.847], [2.877, 5.932, 21.824], [0.066, 6.338, 21.898], [-2.342, 9.55, 21.835], [-0.738, 0.723, 21.89], [-3.146, 3.93, 21.933], [-5.557, 7.137, 21.858], [-1.937, 2.332, 23.274], [-4.353, 5.535, 23.24], [1.268, 4.731, 23.227], [-1.136, 7.948, 23.212], [-3.548, 11.156, 23.21]]}, "structure_relaxed_in_r2scan": {"lattice_angstrom": [[4.013, 8.027, 0.0], [-8.027, 4.013, 0.0], [-4.75, -1.491, 38.513]], "species": ["Rh", "Rh", "Rh", "Rh", "Rh", "Rh", "Rh", "Rh", "Rh", "Rh", "P", "P", "P", "P", "P", "Rh", "Rh", "Rh", "Rh", "Rh", "Rh", "Rh", "Rh", "Rh", "Rh", "Ge", "Ge", "Ge", "Ge", "Ge", "Ge", "Ge", "Ge", "Rh", "Ge", "Ge", "Ge", "Ge", "Ge", "Ge", "Ge", "Ge", "Ge", "Ge", "Ge", "Ge", "Ge", "Ge", "Ge", "Ge", "Ge", "Ge", "Ge", "Ge", "Ge", "Ge", "Ge", "Ge", "Ge", "Ge", "Ge", "Ge", "Ge", "Ge", "Ge", "Ge", "Ge", "Ge", "Ge", "Ge", "Ge", "Ge", "Ge", "Ge", "Ge", "Ge", "Ge", "Ge", "Ge", "Ge", "Ge", "Ge", "Ge", "Ge", "Ge", "Ge", "Ge", "Ge", "Ge", "Ge", "Ge", "Ge", "Ge", "Ge", "Ge", "Ge", "Ge", "Ge", "Ge", "Ge", "Ge", "Ge", "Ge", "Ge", "Ge", "Ge", "Ge", "Ge", "Rh", "Rh", "Rh", "Rh", "Rh", "Rh", "Rh", "Rh", "Rh", "Rh", "P", "P", "P", "P", "P", "Rh", "Rh", "Rh", "Rh", "Rh", "Rh", "Rh", "Rh", "Rh", "Rh", "P", "P", "P", "P", "P", "Rh", "Rh", "Rh", "Rh", "Rh", "Rh", "Rh", "Rh", "Rh", "Rh", "P", "P", "P", "P", "P", "Rh", "Rh", "Rh", "Rh", "Rh", "Rh", "Rh", "Rh", "Rh", "Rh", "P", "P", "P", "P", "P"], "cartesian_positions_angstrom": [[-4.42, 3.423, -14.062], [2.002, 8.233, -14.021], [-4.027, 6.222, -13.932], [-7.213, 3.835, -13.95], [-0.803, 8.634, -13.986], [-6.816, 6.626, -13.92], [-1.623, 3.002, -13.982], [-1.207, 5.815, -13.882], [-3.611, 9.032, -13.807], [1.605, 5.426, -13.816], [-0.022, 4.161, -12.652], [-4.803, 10.704, -12.65], [-2.395, 7.414, -12.596], [-3.231, 1.807, -12.667], [-5.627, 5.036, -12.606], [-4.402, 3.431, -11.408], [-3.985, 6.237, -11.22], [1.948, 8.214, -11.334], [-7.239, 3.783, -11.211], [-0.857, 8.691, -11.248], [-6.856, 6.656, -11.144], [-1.616, 3.076, -11.21], [-1.193, 5.865, -11.039], [-3.548, 9.033, -10.93], [1.588, 5.435, -10.949], [-2.977, 4.503, -9.81], [-0.499, 1.376, -9.895], [-1.755, 10.48, -9.716], [-5.192, 7.643, -9.66], [0.367, 7.289, -9.723], [-0.045, 4.21, -9.463], [-4.775, 10.533, -9.507], [-2.327, 7.449, -9.291], [-3.993, 5.914, -8.189], [-5.027, 3.767, -7.531], [2.74, 8.248, -7.864], [0.316, 7.974, -7.226], [-4.99, 8.082, -7.083], [0.522, 4.039, -7.003], [-7.321, 3.992, -6.587], [-0.061, 10.104, -5.848], [-4.058, 6.059, -5.76], [-4.031, 9.912, -5.624], [0.025, 2.087, -5.588], [0.026, 6.048, -5.696], [2.007, 6.02, -4.257], [-2.007, 2.007, -4.257], [-2.007, 6.02, -4.257], [-2.007, 10.033, -4.257], [-6.02, 6.02, -4.257], [2.007, 8.027, -2.838], [-2.007, 4.013, -2.838], [-2.007, 8.027, -2.838], [-6.02, 4.013, -2.838], [-6.02, 8.027, -2.838], [-4.013, 8.027, -1.419], [0.0, 0.0, -1.419], [0.0, 4.013, -1.419], [0.0, 8.027, -1.419], [-4.013, 4.013, -1.419], [-4.013, 10.033, 0.0], [0.0, 2.007, 0.0], [0.0, 6.02, 0.0], [0.0, 10.033, 0.0], [-4.013, 6.02, 0.0], [-2.007, 6.02, 1.419], [-2.007, 10.033, 1.419], [-6.02, 6.02, 1.419], [2.007, 6.02, 1.419], [-2.007, 2.007, 1.419], [-2.007, 8.027, 2.838], [-6.02, 4.013, 2.838], [-6.02, 8.027, 2.838], [2.007, 8.027, 2.838], [-2.007, 4.013, 2.838], [0.0, 4.013, 4.257], [0.0, 8.027, 4.257], [-4.013, 4.013, 4.257], [-4.013, 8.027, 4.257], [0.0, 0.0, 4.257], [-0.057, 6.017, 5.653], [0.092, 10.037, 5.666], [-4.005, 5.993, 5.691], [-4.033, 10.046, 5.68], [-0.026, 2.006, 5.708], [-1.934, 10.054, 6.976], [-6.024, 5.986, 7.081], [1.918, 6.023, 7.055], [-2.011, 5.957, 7.149], [-1.985, 1.993, 7.247], [-1.997, 8.072, 8.383], [1.988, 3.999, 8.44], [-6.006, 3.969, 8.488], [1.957, 7.93, 8.631], [-1.956, 4.015, 8.751], [-4.007, 8.699, 9.595], [-3.98, 11.217, 9.735], [-0.154, 8.182, 9.939], [-4.093, 4.198, 10.062], [0.215, 3.858, 10.114], [-0.447, 10.177, 11.424], [0.77, 2.048, 11.935], [-3.919, 8.335, 11.984], [-3.656, 11.3, 12.148], [1.072, 4.919, 12.263], [-0.899, 7.572, 12.206], [-4.19, 5.426, 12.245], [-1.976, 2.459, 12.428], [-2.198, 9.636, 13.185], [-5.562, 7.162, 13.412], [2.945, 5.907, 13.58], [-2.733, 6.841, 13.613], [-5.967, 4.396, 13.625], [0.435, 9.196, 13.7], [-0.749, 0.749, 13.7], [-0.285, 3.518, 13.836], [-3.105, 4.024, 13.873], [0.112, 6.322, 13.888], [-4.718, 2.774, 15.07], [-3.978, 8.344, 15.071], [1.681, 7.59, 15.098], [0.853, 1.899, 15.135], [-1.51, 5.146, 15.193], [-2.342, 9.545, 16.229], [-5.562, 7.142, 16.326], [-2.748, 6.731, 16.388], [2.866, 5.96, 16.363], [-5.948, 4.321, 16.406], [0.467, 9.154, 16.432], [-0.728, 0.733, 16.44], [-0.336, 3.55, 16.532], [-3.154, 3.923, 16.546], [0.07, 6.356, 16.537], [1.269, 4.746, 17.813], [-1.141, 7.958, 17.775], [-3.545, 11.151, 17.744], [-1.937, 2.327, 17.854], [-4.354, 5.539, 17.794], [0.063, 6.344, 19.204], [-2.344, 9.556, 19.043], [-0.732, 0.718, 19.152], [-3.143, 3.938, 19.234], [-5.552, 7.148, 19.084], [-0.331, 3.528, 19.231], [-2.745, 6.746, 19.108], [2.878, 5.942, 19.086], [0.465, 9.158, 19.155], [-5.952, 4.338, 19.145], [1.671, 7.554, 20.499], [-4.752, 2.728, 20.505], [0.869, 1.92, 20.513], [-1.541, 5.136, 20.544], [-3.948, 8.348, 20.439], [0.467, 9.155, 21.871], [-5.955, 4.329, 21.878], [-0.342, 3.535, 21.946], [-2.747, 6.742, 21.808], [2.872, 5.941, 21.776], [0.062, 6.342, 21.875], [-2.346, 9.553, 21.793], [-0.735, 0.732, 21.862], [-3.151, 3.93, 21.943], [-5.558, 7.139, 21.808], [-1.937, 2.336, 23.266], [-4.36, 5.534, 23.21], [1.272, 4.734, 23.196], [-1.14, 7.951, 23.172], [-3.552, 11.161, 23.177]]}}], "notes_on_the_results": {"notes": ["at hole barriers under 0.02 eV the Fermi level is inside r²SCAN's own valence band, whose holes may hold the barrier up", "in 1 of its 3 cells the two crystals have mixed, so the interface isn't abrupt: the barrier there is that of the mixed layer found, and not of the contact's own crystal and face, and the interface energy includes the heat of that reaction, as far as this thin cell and short search let it go", "the search could add or remove atoms at the chemical potentials given, as if from a reservoir, and the interface energy includes what that gained; had the two crystals been their only source, with pure elements left over, the same cells would give 1.30 J/m², or less if those elements reacted in turn"]}, "run_times": ["structure search with the learned potential PET-MAD, 3 runs (128 to 168 atoms): 412 to 880 s each on 16 vCPUs (AMD EPYC, Intel Xeon).", "r²SCAN relaxation in our DFT code, 3 runs (128 to 168 atoms): 123 to 316 s each on 16 vCPUs (AMD EPYC).", "r²SCAN single point in our DFT code (128 atoms): 788 s on 16 vCPUs (AMD EPYC).", "r²SCAN single point in our DFT code (131 atoms): 143 s on 16 vCPUs (AMD EPYC).", "r²SCAN single point in our DFT code (168 atoms): 197 s on 60 vCPUs (AMD EPYC)."]}